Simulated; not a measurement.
{"material": "amorphous SiO₂/largely crystalline HfO₂ with an oxide layer of 75% Nb and 25% Zr", "family": "dipole layers between amorphous silica and largely crystalline hafnia", "design": {"dopant": "Nb", "codopant": "Zr", "share": 25}, "added_cations_1e14_per_cm2": {"Nb": 5.44, "Zr": 1.81}, "method": "Learned potentials made this structure. NEP89 quenched the two films, and PET-MAD relaxed them, and then, with every mass set to 25 u, melted the middle of the stack at 5000 K, held it at 3200 K for 4.5 ps, cooled it to 1400 K in 9 ps and then to 100 K, and relaxed it. r²SCAN at 500 eV (PAW, Γ point, dipole correction) then relaxed it for up to 12 steps, towards 0.12 eV/Å. Atoms tagged 0 stayed where the potentials put them, and those tagged 2 moved as one body. The undoped stacks' and crystalline oxides' values were calculated beforehand in the DFT code, with the same PAW files. A threshold shift is the vacuum step of a blank, which is the same stack with a layer of HfO₂, less this stack's.", "check_against_measurements": "This method missed its check: for six elements, differences between mean shifts were 0.32 V off, where 0.25 was allowed and predicting no change gives 0.44. That supports a large change's direction, and not its size. The other quantities are unchecked. No measured shift was compared for Nb. No measured shift was compared for Zr.", "limits": "There is no silicon channel, gate metal or fixed charge, and the layer was put at the interface by hand. The potentials have no explicit long-range electrostatics. PET-MAD's energies favour large dipoles more than r²SCAN's do, so it probably exaggerates differences between layers. The slab's free faces can set its gap. The melt's height is fixed by an assumed volume for each oxide, which the added thickness mostly repeats.", "note": "This is one small glass. Its step scatters from glass to glass by 0.6 to 1.2 V, depending on the layer, so only the mean of many is a prediction. A state's shares are as the DFT code divides it among the atoms, and another division would give other shares.", "zero_of_the_shifts": "The blank only adds HfO₂ to HfO₂, which should shift nothing, yet its vacuum step lies 0.26 ± 0.05 V from that of the stack with no layer, for an unknown cause. So the zero of these shifts is unsure by about that much, and those from the blank were mostly more negative than the measured ones. This layer's mean shift is negative from the blank and positive from the stack with no layer, so the calculation doesn't show which way it moves a threshold.", "threshold_shift_of_all_cells_V": {"mean": -0.156, "standard_error": 0.06, "cells": 126, "mean_from_the_stack_with_no_layer": 0.112}, "r2SCAN": {"vacuum_step_hafnia_less_silica_eV": -1.171, "slab_gap_eV": 3.478, "highest_filled_state_shares": {"O": 0.95, "Si": 0.0, "Hf": 0.04, "Nb": 0.0, "Zr": 0.0}, "lowest_empty_state_shares": {"O": 0.31, "Si": 0.0, "Hf": 0.06, "Nb": 0.58, "Zr": 0.05}, "threshold_shift_V": -0.413, "largest_force_left_eV_per_angstrom": 0.081, "dopants": {"Nb": {"effective_coordination_number": 4.39, "oxygen_bond_angstrom": 1.908, "share_of_its_oxygens_on_Si": 0.07, "share_of_its_oxygens_on_Hf": 0.75}, "Zr": {"effective_coordination_number": 5.73, "oxygen_bond_angstrom": 2.126, "share_of_its_oxygens_on_Si": 0.31, "share_of_its_oxygens_on_Hf": 0.46}}, "Si_O_Si_bridges": 45, "oxygens_on_one_Si": 6, "O_O_bonds": 0}, "structure_from_the_learned_potentials": {"cell_angstrom": [10.5, 10.5, 30.0], "elements": "O O Si O O O O Si O O O Si O O O Si O Si Si O O O O O O O Si O Si Si O O O Si O O Si O Si O Si O O O O Si O O Si O Si O O O O Si O O Si O O Si Si O O Si Si O Si Si O O O Hf O Hf O Hf Hf Hf Hf Hf O O O O O Hf O O O O O O O Hf O Hf O Hf O Hf O O Hf O Hf O Hf O O O Hf O O O O Hf O O O O O Hf O Hf Hf O O O Hf O Hf O O O O Hf O Hf O O O O O O O O Nb O O O O O Nb Nb O Nb O Nb Zr O O O Nb O O O Zr O O", "tags": "011101100111100111110100110110010101000001100110000011000111101100001101111222121222221211121211222122211122121111222122121211211211111122222121111111111111111111111111111", "positions_angstrom": [[8.967, 6.445, 8.459], [10.009, 10.367, 12.985], [10.024, 3.667, 14.387], [5.036, 6.701, 10.059], [9.405, 0.626, 8.345], [8.136, 5.962, 12.729], [9.355, 5.058, 10.636], [9.169, 3.607, 6.59], [5.308, 5.463, 5.632], [4.942, 5.044, 12.1], [8.273, 8.553, 12.845], [7.482, 7.336, 12.111], [3.511, 7.65, 11.885], [7.286, 8.563, 8.223], [1.901, 3.538, 7.872], [0.805, 0.311, 12.135], [8.369, 10.483, 10.908], [2.041, 4.364, 9.27], [9.574, 10.365, 9.773], [2.862, 9.389, 9.937], [4.008, 9.13, 7.712], [3.636, 4.687, 9.397], [6.119, 5.39, 8.064], [0.86, 5.498, 9.133], [4.572, 10.224, 11.681], [7.399, 0.449, 13.416], [3.455, 10.267, 8.708], [5.965, 3.104, 13.83], [3.262, 9.214, 11.504], [6.698, 5.622, 6.512], [3.082, 10.198, 5.55], [0.393, 0.373, 10.553], [2.336, 0.606, 7.884], [8.464, 10.169, 12.525], [7.866, 4.524, 6.165], [1.16, 1.824, 12.649], [9.377, 0.523, 6.719], [7.292, 7.122, 6.157], [1.704, 3.716, 6.27], [3.676, 7.601, 5.417], [1.979, 0.696, 6.289], [2.01, 9.764, 12.386], [5.935, 7.398, 12.447], [3.804, 6.419, 7.596], [4.608, 0.813, 9.23], [2.262, 2.682, 11.817], [5.381, 2.395, 11.391], [8.884, 2.026, 6.266], [8.414, 7.812, 9.134], [9.402, 3.874, 8.176], [4.685, 5.792, 8.787], [0.396, 0.261, 6.141], [1.663, 3.719, 10.725], [9.1, 2.378, 14.281], [2.661, 4.949, 5.707], [9.754, 5.168, 9.08], [0.123, 4.007, 5.908], [10.232, 4.172, 12.867], [4.976, 3.477, 12.604], [3.517, 9.307, 18.018], [7.738, 7.432, 10.539], [7.172, 8.71, 6.589], [9.645, 5.485, 12.158], [2.963, 1.578, 10.884], [8.358, 9.813, 6.22], [4.127, 9.036, 6.096], [3.829, 6.07, 6.014], [2.122, 2.226, 5.713], [4.759, 6.613, 11.666], [4.52, 1.139, 10.83], [5.762, 9.239, 5.923], [9.675, 8.788, 9.391], [7.64, 6.69, 20.012], [4.804, 3.616, 17.471], [0.981, 3.603, 15.155], [3.816, 9.477, 23.049], [0.315, 5.596, 24.529], [2.064, 1.64, 24.152], [6.947, 8.403, 19.422], [7.312, 4.233, 23.059], [5.558, 5.51, 20.45], [2.065, 6.893, 24.157], [9.055, 5.643, 22.577], [7.317, 8.041, 24.583], [9.052, 0.392, 22.566], [0.314, 8.039, 24.579], [5.195, 7.447, 19.95], [0.314, 4.23, 23.054], [0.404, 9.501, 20.8], [2.111, 3.406, 19.453], [5.861, 1.946, 16.556], [5.567, 8.363, 22.768], [5.773, 2.77, 19.044], [2.063, 5.642, 22.573], [8.33, 8.955, 18.023], [4.134, 7.313, 18.072], [7.312, 2.788, 24.581], [7.314, 9.479, 23.049], [9.061, 3.117, 22.765], [7.455, 1.777, 18.094], [9.063, 8.363, 22.765], [0.313, 9.478, 23.05], [7.309, 0.346, 24.523], [0.302, 4.434, 20.985], [8.995, 5.228, 20.399], [5.952, 0.174, 18.685], [9.06, 1.642, 24.151], [5.562, 3.116, 22.767], [9.324, 0.537, 20.529], [5.566, 5.645, 22.575], [3.754, 4.805, 20.97], [2.499, 7.38, 19.485], [7.262, 1.854, 14.816], [0.212, 1.793, 21.015], [3.816, 0.343, 24.522], [2.066, 3.113, 22.762], [0.314, 2.786, 24.574], [9.96, 10.26, 17.016], [5.561, 0.393, 22.563], [3.815, 8.038, 24.579], [0.783, 1.132, 16.404], [2.064, 8.363, 22.765], [7.188, 4.395, 21.0], [5.566, 6.892, 24.162], [7.454, 7.366, 15.154], [0.339, 7.011, 17.799], [5.562, 1.639, 24.152], [10.452, 6.506, 19.694], [6.343, 4.799, 16.736], [0.306, 0.345, 24.522], [5.726, 1.109, 20.511], [3.932, 1.847, 20.927], [1.868, 5.346, 20.037], [3.35, 3.919, 16.018], [4.576, 5.318, 18.584], [7.65, 1.708, 20.282], [7.311, 5.596, 24.539], [9.063, 6.893, 24.161], [3.811, 2.785, 24.581], [3.814, 4.23, 23.056], [2.061, 0.39, 22.569], [2.676, 5.735, 13.822], [3.814, 5.595, 24.531], [7.37, 9.721, 20.884], [7.965, 0.369, 16.361], [3.398, 1.945, 17.522], [9.176, 4.918, 15.121], [9.013, 6.438, 17.229], [2.277, 2.151, 15.957], [8.224, 2.872, 16.541], [8.538, 4.146, 18.675], [0.678, 6.713, 15.681], [9.323, 0.937, 18.54], [1.949, 0.628, 19.289], [7.29, 8.821, 16.265], [2.108, 9.28, 19.814], [0.706, 8.991, 18.006], [2.325, 5.588, 15.478], [1.659, 5.536, 17.944], [2.075, 1.975, 20.564], [4.518, 0.214, 16.933], [3.311, 0.853, 15.235], [5.737, 9.736, 15.686], [3.572, 9.572, 20.859], [8.158, 4.767, 16.914], [6.045, 7.95, 17.56], [9.424, 8.875, 15.61], [10.44, 6.742, 12.804], [9.462, 7.096, 14.575], [3.374, 3.185, 12.89], [3.546, 6.804, 16.26]]}, "structure_after_r2SCAN": {"cell_angstrom": [10.5, 10.5, 30.0], "elements": "O O Si O O O O Si O O O Si O O O Si O Si Si O O O O O O O Si O Si Si O O O Si O O Si O Si O Si O O O O Si O O Si O Si O O O O Si O O Si O O Si Si O O Si Si O Si Si O O O Hf O Hf O Hf Hf Hf Hf Hf O O O O O Hf O O O O O O O Hf O Hf O Hf O Hf O O Hf O Hf O Hf O O O Hf O O O O Hf O O O O O Hf O Hf Hf O O O Hf O Hf O O O O Hf O Hf O O O O O O O O Nb O O O O O Nb Nb O Nb O Nb Zr O O O Nb O O O Zr O O", "tags": "011101100111100111110100110110010101000001100110000011000111101100001101111222121222221211121211222122211122121111222122121211211211111122222121111111111111111111111111111", "positions_angstrom": [[8.967, 6.445, 8.459], [9.916, 10.42, 12.97], [9.81, 3.791, 14.372], [4.981, 6.748, 10.034], [9.405, 0.626, 8.345], [8.004, 6.025, 12.686], [9.314, 5.093, 10.622], [9.169, 3.607, 6.59], [5.308, 5.463, 5.632], [4.817, 5.116, 12.074], [8.155, 8.628, 12.784], [7.373, 7.397, 12.058], [3.411, 7.69, 11.866], [7.286, 8.563, 8.223], [1.901, 3.538, 7.872], [0.731, 0.346, 12.139], [8.311, 10.536, 10.864], [2.035, 4.366, 9.264], [9.545, 10.379, 9.771], [2.824, 9.418, 9.933], [4.008, 9.13, 7.712], [3.633, 4.684, 9.396], [6.119, 5.39, 8.064], [0.86, 5.498, 9.133], [4.502, 10.263, 11.693], [7.3, 0.537, 13.346], [3.455, 10.267, 8.708], [5.851, 3.222, 13.782], [3.188, 9.26, 11.507], [6.698, 5.622, 6.512], [3.082, 10.198, 5.55], [0.349, 0.403, 10.557], [2.336, 0.606, 7.884], [8.375, 10.247, 12.483], [7.866, 4.524, 6.165], [1.091, 1.858, 12.645], [9.377, 0.523, 6.719], [7.292, 7.122, 6.157], [1.704, 3.716, 6.27], [3.676, 7.601, 5.417], [1.979, 0.696, 6.289], [1.932, 9.795, 12.393], [5.834, 7.476, 12.403], [3.804, 6.419, 7.596], [4.608, 0.813, 9.23], [2.193, 2.693, 11.798], [5.29, 2.455, 11.364], [8.884, 2.026, 6.266], [8.414, 7.812, 9.134], [9.402, 3.874, 8.176], [4.685, 5.792, 8.787], [0.396, 0.261, 6.141], [1.611, 3.723, 10.701], [8.93, 2.471, 14.276], [2.661, 4.949, 5.707], [9.754, 5.168, 9.08], [0.123, 4.007, 5.908], [10.094, 4.249, 12.857], [4.868, 3.55, 12.555], [3.218, 9.526, 17.9], [7.67, 7.442, 10.502], [7.172, 8.71, 6.589], [9.534, 5.566, 12.14], [2.902, 1.587, 10.872], [8.358, 9.813, 6.22], [4.127, 9.036, 6.096], [3.829, 6.07, 6.014], [2.122, 2.226, 5.713], [4.662, 6.676, 11.633], [4.464, 1.167, 10.822], [5.762, 9.239, 5.923], [9.66, 8.792, 9.432], [7.305, 6.988, 19.953], [4.548, 3.834, 17.383], [0.742, 3.771, 15.171], [3.447, 9.762, 22.96], [-0.054, 5.881, 24.44], [1.694, 1.925, 24.063], [6.619, 8.688, 19.305], [6.943, 4.518, 22.97], [5.218, 5.827, 20.372], [1.696, 7.178, 24.068], [8.685, 5.928, 22.488], [6.947, 8.326, 24.494], [8.683, 0.677, 22.477], [-0.055, 8.324, 24.49], [4.856, 7.744, 19.831], [-0.055, 4.515, 22.965], [0.051, 9.745, 20.71], [1.783, 3.613, 19.41], [5.614, 2.134, 16.482], [5.198, 8.648, 22.679], [5.453, 2.951, 18.957], [1.694, 5.927, 22.484], [8.034, 9.14, 17.915], [3.832, 7.543, 17.967], [6.942, 3.073, 24.492], [6.944, 9.764, 22.96], [8.692, 3.402, 22.676], [7.166, 1.985, 18.019], [8.694, 8.648, 22.676], [-0.056, 9.763, 22.961], [6.939, 0.631, 24.434], [-0.069, 4.692, 20.896], [8.637, 5.502, 20.31], [5.665, 0.365, 18.601], [8.691, 1.927, 24.062], [5.193, 3.401, 22.678], [8.997, 0.81, 20.454], [5.196, 5.93, 22.486], [3.406, 5.099, 20.877], [2.163, 7.586, 19.328], [7.084, 1.936, 14.762], [-0.122, 2.048, 20.961], [3.446, 0.628, 24.433], [1.696, 3.398, 22.673], [-0.055, 3.071, 24.485], [9.682, 10.451, 16.937], [5.192, 0.678, 22.474], [3.445, 8.322, 24.49], [0.528, 1.296, 16.343], [1.695, 8.648, 22.676], [6.823, 4.671, 20.903], [5.196, 7.177, 24.073], [7.203, 7.52, 15.052], [0.058, 7.196, 17.695], [5.193, 1.924, 24.063], [10.114, 6.742, 19.574], [6.056, 4.99, 16.598], [-0.063, 0.63, 24.433], [5.41, 1.356, 20.408], [3.599, 2.056, 20.856], [1.519, 5.553, 19.953], [3.108, 4.08, 15.946], [4.328, 5.545, 18.491], [7.34, 1.967, 20.184], [6.942, 5.881, 24.45], [8.694, 7.178, 24.072], [3.442, 3.07, 24.492], [3.445, 4.514, 22.967], [1.692, 0.675, 22.48], [2.398, 5.823, 13.732], [3.445, 5.88, 24.442], [7.002, 9.996, 20.796], [7.724, 0.544, 16.285], [3.148, 2.112, 17.469], [8.945, 5.05, 15.05], [8.743, 6.633, 17.065], [2.028, 2.309, 15.921], [7.959, 3.064, 16.476], [8.216, 4.413, 18.586], [0.448, 6.888, 15.595], [9.019, 1.119, 18.457], [1.602, 0.844, 19.187], [7.03, 8.993, 16.144], [1.736, 9.484, 19.703], [0.41, 9.183, 17.922], [2.07, 5.74, 15.395], [1.339, 5.691, 17.856], [1.747, 2.162, 20.499], [4.275, 0.401, 16.829], [3.06, 1.023, 15.169], [5.532, 9.984, 15.542], [3.182, 9.794, 20.764], [7.87, 4.961, 16.802], [5.734, 8.19, 17.436], [9.161, 9.046, 15.534], [10.281, 6.849, 12.776], [9.23, 7.256, 14.516], [3.283, 3.237, 12.864], [3.286, 6.961, 16.156]]}, "run_times": ["melt and quench of 2 cells with the learned potential PET-MAD, 64 runs (171 atoms): 4,089 to 6,558 s each on 4 vCPUs (AMD EPYC).", "r²SCAN relaxation, 128 runs (171 atoms): 105 to 1,025 s each on 16 vCPUs (AMD EPYC, Intel Xeon).", "HSE06 single point, 4 runs (171 atoms): 503 to 756 s each on 16 vCPUs (AMD EPYC)."]}